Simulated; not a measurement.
{"formula": "Mn2CrAl", "space_group": "P4/mmm", "property": "magnetic moments under pressure", "method": {"name": "r²SCAN, from cells of slightly less and more volume with the shape and atoms relaxed, at 0 K", "program": "dft", "known_error": "In our tests of r²SCAN on three strongly magnetic metals, the net moment's fall with pressure was within 12% of the measured one in two of them, but three times too small in YFe₂, and in 29 crystals whose d ln m/d ln V was 1 or more, another meta-GGA found no magnetic order in half, and typically differed by a factor of two in the rest."}, "notes": ["r²SCAN can give V, Cr or Mn moments that are too large, or that the real metal lacks, and may then make it far too soft. In one test, on ten metals in which a third or more of the atoms were of those elements and had at least 1 μB, three bulk moduli were 24 to 43% below the measured ones, and the rest within 18%.", "The remaining notes are on the crystal's structure and ground state.", "r²SCAN puts the magnetic metals Cr, Fe and Co too low in energy beside many of their compounds, so one that has been made can seem unstable, most of all where that element is among its competing phases.", "r²SCAN can give a metal moments that are too large, or that the real one lacks, and can choose the wrong order.", "r²SCAN's large moments on Mn made several metals' volumes over 5% too large in our tests."], "caution": "Some of these results are doubtful; see the notes after them.", "structure": {"cell": {"a": 3.101, "c": 5.954}, "sites": [["Mn", "2g", 0, 0, 0.243], ["Cr", "1c", 0.5, 0.5, 0], ["Al", "1d", 0.5, 0.5, 0.5]], "relaxed_in": "r²SCAN", "starting_structure": "a calculated one from the Open Quantum Materials Database"}, "values": {"log_moment_slope_with_log_volume": 0.98, "hydrostatic_bulk_modulus_GPa": 72.6}, "ground_state": {"method": "r²SCAN", "program": "dft", "energy_above_hull_meV_per_atom": 46, "magnetic_order": "ferrimagnetic"}, "notes_on_the_results": {"notes": ["With 2% less and more volume (steps of 0.02 in ln V), and the shape and atoms relaxed, in the same magnetic order, the pressure changes by +1.41 and −1.49 GPa, which is a bulk modulus of 72.6 GPa. Each 1% of volume changes a by 0.32% and c by 0.36%.", "The integral of the spin density's size, which is 2.75 μB per atom, changes by −2.09% when squeezed and by +1.84% when stretched, so d ln m/d ln V is 0.98. The net moment changes by −0.055 and +0.027 μB per formula unit.", "In this method a strain lowers the structure's energy, so it is mechanically unstable, and these results are for it with its symmetry kept.", "The remaining notes are on the crystal's structure and ground state.", "The crystal lies 46 meV per atom above another structure of this formula, one from the Materials Project in space group Fm-3m."]}, "run_times": {"this_property": ["r²SCAN relaxation in a fixed cell, 5 runs (4 atoms, 3,584 k-points, spin-polarised): from 15 s (1 step) to 28 s (3 steps) on 16 vCPUs (Intel Xeon), summing to 1.7 min."]}}